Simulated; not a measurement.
{"formula": "BaCu(SeO3)2", "space_group": "P2_1/c", "property": "magnetic ground state among collinear orders", "method": {"name": "r²SCAN+U (U = 3 eV on Cu)", "program": "dft", "known_error": "It can choose the wrong order, or give one to a crystal that really has none, and on three antiferromagnets of divalent Cu in our tests, r²SCAN with a U made the strongest coupling 1.3 to 1.9 times the measured one. Its competing phases and elements may have used any of our builds. Put on one zero, their energies agreed within 0.13 meV per atom in nine of ten, but about one magnetic run in fifty ended in another state."}, "notes": ["The moments are spins alone, and a site's is that within a sphere whose radius is about 0.4 of its atom's shortest bond.", "A label such as O1 counts that element's sites, in the structure's order.", "In our tests on ten oxides and oxychlorides of divalent Cu, the gap in r²SCAN with a U missed measured ones by 0.4 eV on average, and was from 1.0 too narrow to 0.4 too wide."], "caution": "Some of these results are doubtful; see the notes after them.", "values": {"magnetic_order": "ferromagnetic", "kind_of_order_is_decided_in_this_method": false, "net_moment_μB_per_formula_unit": 1.0, "magnetisation_T": 0.074, "site_moments_μB": {"Cu": 0.7, "O1": 0.06, "O2": 0.05, "O4": 0.06, "O5": 0.06}, "list_of_orders": [{"order": "spins opposed in all of the Cu–Cu pairs at 4.60 Å and none at 5.44 Å", "energy_meV_per_magnetic_atom": 0.0}, {"order": "parallel spins", "energy_meV_per_magnetic_atom": 0}, {"order": "spins opposed in all of the Cu–Cu pairs at 4.60 Å and half at 5.44 Å", "energy_meV_per_magnetic_atom": 0.3}, {"order": "spins opposed in none of the Cu–Cu pairs at 4.60 Å and half at 5.44 Å", "energy_meV_per_magnetic_atom": 0.3}]}, "structure": {"cell": {"a": 5.282, "b": 13.282, "c": 8.927, "beta": 90.02}, "sites": [["Ba", "4e", 0.2306, 0.2012, 0.3085], ["Cu", "4e", 0.2234, 0.6327, 0.9009], ["Se", "4e", 0.2639, 0.6385, 0.5354], ["Se", "4e", 0.3125, 0.0089, 0.7098], ["O", "4e", 0.0826, 0.7295, 0.4516], ["O", "4e", 0.2061, 0.5932, 0.1106], ["O", "4e", 0.2165, 0.1141, 0.6226], ["O", "4e", 0.2826, 0.695, 0.7084], ["O", "4e", 0.3692, 0.5043, 0.8302], ["O", "4e", 0.4439, 0.1612, 0.0287]], "relaxed_in": "r²SCAN+U (U = 3 eV on Cu)", "starting_structure": "a calculated one from the Materials Project"}, "ground_state": {"method": "r²SCAN+U", "program": "dft", "energy_above_hull_meV_per_atom": 0}, "notes_on_the_results": {"notes": ["By their coarse meshes of k-points, the list's energies can be several meV off.", "The lowest orders that were compared lie within 1 meV per magnetic atom of each other, so in this method the crystal would order only below about 10 K, if at all, unless other pairs of spins couple more strongly.", "The magnetic order is undecided, since the lowest states are too close to rank with confidence. One of them has opposed spins and no net moment, and the values are for another.", "This is the lowest state found from 14 collinear starts. The list's distances and energies, per Cu, are from rougher runs with fewer k-points, on the structure relaxed from parallel spins. With the full k-points, and relaxed only where that promised a gain, the best other state lies within 0.1 meV per Cu of it. In the rougher runs, an opposed order at +1.7 meV per Cu has a gap in r²SCAN+U that is 0.17 eV wider than parallel spins'. The list leaves out further states, from +0.7 up.", "The electrons with a U may settle in several states, and this is the lowest that a search found in this cell."]}}